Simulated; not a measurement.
{"formula": "Li3MgHg2", "space_group": "P-3m1", "property": "relaxed structure and formation energy", "method": {"name": "r²SCAN", "program": "our DFT code", "known_error": "On alloys and other crystals with few anions or none in our tests, it missed measured formation enthalpies by 0.05 eV per atom and volumes by 1.5% on average. Its competing phases and elements may have used any of our builds. Put on one zero, their energies agreed within 0.13 meV per atom in nine of ten, but about one magnetic run in fifty ended in another state."}, "notes": ["A learned potential took the relaxation's first steps, and DFT finished it. No distortion of lower symmetry was looked for, except any that an order of spins or orbitals brings, so the crystal may be unstable against one.", "The values with spin–orbit coupling rest on a further run, with no atom moved. All the others leave it out. In our tests on six compounds, our DFT code and VASP differed by 0.01 eV per atom on average in the coupling's effect on the formation energy.", "The hull is built from a list of measured and predicted phases of these elements, in the same method. Most of those were relaxed by a learned potential and then loosely by DFT, which in a few left the potential's cell as it was.", "The states at the Fermi level are averaged over about 0.1 eV.", "A label such as Li1 counts that element's sites, in the structure's order.", "The formation energy is relative to bcc Li, hcp Mg and solid Hg.", "Our list of phases has no other structure of this formula, so none was compared."], "values": {"formation_energy_eV_per_atom": -0.329, "energy_above_hull_meV_per_atom": 0, "cohesive_energy_eV_per_atom": 1.56, "band_gap_eV": 0.0, "states_at_fermi_level_per_eV_per_atom": 0.29, "unenhanced_sommerfeld_coefficient_mJ_per_K2_per_mol_of_atoms": 0.68, "density_g_per_cm3": 6.78, "volume_Å3_per_atom": 18.22, "magnetic_order": "none", "formation_energy_with_spin_orbit_eV_per_atom": -0.37, "band_gap_with_spin_orbit_eV": 0.0, "states_at_fermi_level_with_spin_orbit_per_eV_per_atom": 0.3, "dimensions_of_bonding": 3, "is_polar": false, "nearest_neighbours_Å": {"Li–Hg": 2.75, "Li–Li": 2.9, "Li–Mg": 2.93}, "neighbours": {"Li1": "6 Li at 2.90 Å, 2 Mg at 2.93 Å and 6 Hg at 3.18 Å", "Li2": "5 Hg (3 at 2.75, 1 at 2.82 and 1 at 3.04 Å), 3 Li at 2.90 Å and 3 Mg at 3.24 Å", "Mg": "8 Li (2 at 2.93 and 6 at 3.24 Å) and 6 Hg at 2.94 Å", "Hg": "8 Li at 2.75 to 3.18 Å and 3 Mg at 2.94 Å"}, "shortest_distances_of_other_pairs_Å": {"Hg–Hg": 3.61}, "lowest_mixture_of_other_formulas": [{"formula": "Li2MgHg", "space_group": "P-43m", "share_of_atoms": 0.667, "formation_energy_eV_per_atom": -0.301, "structure_is_by_analogy": true}, {"formula": "LiHg", "space_group": "Pm-3m", "share_of_atoms": 0.333, "formation_energy_eV_per_atom": -0.379, "structure_is_from": "the Materials Project"}], "energy_above_that_mixture_meV_per_atom": -3}, "structure": {"cell": {"a": 4.641, "c": 5.861}, "sites": [["Li", "1a", 0, 0, 0], ["Li", "2d", "1/3", "2/3", 0.1885], ["Mg", "1b", 0, 0, 0.5], ["Hg", "2d", "1/3", "2/3", 0.7069]], "relaxed_in": "r²SCAN", "before_relaxation": {"source": "a guess, made by putting other elements into another crystal's structure, and relaxing or resizing it with learned potentials", "space_group": "P-3m1", "cell": {"a": 4.665, "c": 5.856}, "sites": [["Li", "1a", 0, 0, 0], ["Li", "2d", "1/3", "2/3", 0.2062], ["Mg", "1b", 0, 0, 0.5], ["Hg", "2d", "1/3", "2/3", 0.7262]]}}, "notes_on_the_results": {"notes": ["No lower state came from starting with parallel spins."]}, "run_times": {"relaxation_and_ground_state": ["The learned potential PET-MAD, first guess at the structure, which DFT may not use (6 atoms): 14 s on 4 vCPUs (Intel Xeon).", "Our DFT code, r²SCAN single point, 5 runs (6 atoms): from 5 s (288 k-points, light settings) to 11 s (100 k-points, spin-polarised) on 4 vCPUs (Intel Xeon), summing to 41 s.", "Our DFT code, r²SCAN relaxation (6 atoms, 448 k-points, 6 steps): 21 s on 4 vCPUs (Intel Xeon).", "Our DFT code, r²SCAN single point with band energies (6 atoms, 525 k-points, bands at 227 k-points): 16 s on 4 vCPUs (Intel Xeon).", "Our DFT code, r²SCAN single point with density of states (6 atoms, 240 k-points, 1,920-point k-mesh for the density of states): 11 s on 4 vCPUs (Intel Xeon).", "Our DFT code, r²SCAN+SOC single point with density of states (6 atoms, 240 k-points, 1,920-point k-mesh for the density of states): 9 s on 16 vCPUs (Intel Xeon).", "Together these used 9.3 vCPU-minutes."]}}